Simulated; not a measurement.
{"formula": "Cs2KMnF6", "space_group": "I4/mmm", "property": "the elastic constants, and the bulk, shear and Young's moduli, in a hybrid", "method": {"name": "small strains in a hybrid, starting from the crystal as relaxed in HSEsol", "program": "dft", "run_in": "HSEsol", "as_run": ["The DFT code strained the relaxed crystal in HSEsol. Its stresses aren't corrected for its coarse k-mesh, since we make no such correction for a magnetic insulator."], "by_quantity": ["elastic constant C₁₁, elastic constant C₁₂, elastic constant C₁₃, elastic constant C₃₃, elastic constant C₄₄, elastic constant C₆₆: HSEsol; in the listed cell's axes, as a mean over any domains of the calculated I4/mmm structure"], "in_general": "The crystal is strained slightly along each independent direction, in the hybrid that relaxed it and its own magnetic order. Each cell's atoms are relaxed on a coarse k-mesh, and r²SCAN's change of stress on a fine one corrects for that, except in a magnetic or correlated insulator, or where a strain nearly closes r²SCAN's gap. The moduli are Hill's means at 0 K. The DFT code relaxes the crystal and each strained cell's atoms, and gives the stresses. Our own scripts combine them and fit the constants."}, "notes": ["The DFT code strained the relaxed crystal in HSEsol. Its stresses aren't corrected for its coarse k-mesh, since we make no such correction for a magnetic insulator."], "structure": {"cell": {"a": 6.235, "c": 9.261}, "sites": [["Cs", "4d", 0, 0.5, 0.25], ["K", "2a", 0, 0, 0], ["Mn", "2b", 0, 0, 0.5], ["F", "4e", 0, 0, 0.2747], ["F", "8h", 0.29, 0.29, 0]], "relaxed_in": "HSEsol", "starting_structure": "a calculated one from the Materials Project"}, "values": {"bulk_modulus_in_GPa": 39, "shear_modulus_in_GPa": 19, "Young's_modulus_in_GPa": 48}, "notes_on_the_results": {"notes": ["Elastic constants in GPa (atoms relaxed under strains of about 1%, x along a and y in the plane of a and b): C₁₁ = 62.5, C₁₂ = 33.9, C₁₃ = 20.5, C₃₃ = 72.9, C₄₄ = 15.3, C₆₆ = 25.5.", "A polycrystal, by Hill's mean: bulk modulus 38.7 GPa, shear modulus 18.7 GPa, Young's modulus 48.3 GPa, Poisson's ratio 0.29."]}, "run_times": {"this_calculation": ["HSEsol relaxation in a fixed cell for the elastic constants, 5 runs (20 atoms, 18 k-points, spin-polarised): from 2.8 min (3 steps) to 8.6 min (6 steps) on 16 vCPUs (AMD EPYC), summing to 30 min."]}}